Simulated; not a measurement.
{"formula": "PdCuIn4", "space_group": "I422", "property": "electric field gradients and quadrupole couplings", "method": {"name": "r²SCAN", "program": "our DFT code", "known_error": "In our tests on 74 crystals, 83 quadrupole couplings of various elements lay typically 10% from the measured ones, and within 25% four times in five, though small ones can be far off."}, "notes": ["The gradients are for atoms at rest. Vzz is the tensor's principal value of largest size. A coupling is the size of eQVzz/h, for the isotope's tabulated quadrupole moment Q (Stone, IAEA, INDC(NDS)-0833, 2021).", "Spin–orbit coupling is left out, which can move the gradients at and beside In. In our tests it moved some heavy elements' by next to nothing, and Bi's in Bi₂Se₃ by over half.", "The gradient at Pd is what is left of large parts that cancel. In our repeats of gradients over 0.3 × 10²¹ V/m² that passed our other checks, our DFT code's and VASP's sizes differed by over a quarter at 3 of 36 sites of Pd and 12 of 55 of Pt."], "caution": "Some of these results are doubtful; see the notes after them.", "structure": {"cell": {"a": 6.669, "c": 5.371}, "sites": [["Pd", "2a", 0, 0, 0], ["Cu", "2b", 0, 0, 0.5], ["In", "8j", 0.1613, 0.6613, 0.25]], "relaxed_in": "r²SCAN", "starting_structure": "a calculated one from the Alexandria database"}, "values": {"sites": {"Pd": {"Vzz_1e21_V_per_m2": -4.06, "asymmetry": 0.0, "isotope": "105Pd", "quadrupole_coupling_size_MHz": 64.9, "highest_NQR_line_MHz": 19.5}, "Cu": {"Vzz_1e21_V_per_m2": -3.86, "asymmetry": 0.0, "Vzz_axis": "along c (towards a neighbouring Pd)", "isotope": "63Cu", "quadrupole_coupling_size_MHz": 20.5, "highest_NQR_line_MHz": 10.3}, "In": {"Vzz_1e21_V_per_m2": -8.05, "asymmetry": 0.03, "isotope": "115In", "quadrupole_coupling_size_MHz": 150, "highest_NQR_line_MHz": 25.0}}}, "ground_state": {"method": "r²SCAN", "program": "our DFT code", "energy_above_hull_meV_per_atom": 54, "magnetic_order": "none"}, "notes_on_the_results": {"notes": ["By Löwdin's projections, Cu's d orbitals hold 9.74 electrons, and dxy + dx²−y² − (dxz + dyz)/2 − dz² is −0.01, with z along the axis of Vzz. These counts move charge from anions to cations, so they compare only between sites with like neighbours, and to about 0.03 electron. A positive imbalance makes Vzz more positive, but uneven p orbitals, which aren't counted, often outweigh it.", "At Pd and In, a coarser mesh of k-points may change the gradient by up to a quarter, or by 0.04 × 10²¹ V/m² where it is small."]}, "run_times": {"this_property": ["Our DFT code, r²SCAN single point with electric field gradients (6 atoms, 15×15×15 k-mesh): 18 s on 16 vCPUs (AMD EPYC).", "Our DFT code, r²SCAN single point with electric field gradients (6 atoms, 1,536 k-points): 26 s on 4 vCPUs (AMD EPYC).", "Our DFT code, r²SCAN single point (6 atoms, 9×9×9 k-mesh): 25 s on 4 vCPUs (AMD EPYC).", "Together these used 8.2 vCPU-minutes."]}}